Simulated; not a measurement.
{"material": "amorphous SiO₂/largely crystalline HfO₂ with an oxide layer of 75% Rb and 25% Mg", "family": "dipole layers between amorphous silica and largely crystalline hafnia", "design": {"dopant": "Rb", "codopant": "Mg", "share": 25}, "added_cations_1e14_per_cm2": {"Mg": 1.81, "Rb": 5.44}, "method": "Learned potentials made this structure. NEP89 quenched the two films, and PET-MAD relaxed them, and then, with every mass set to 25 u, melted the middle of the stack at 5000 K, held it at 3200 K for 4.5 ps, cooled it to 1400 K in 9 ps and then to 100 K, and relaxed it. r²SCAN at 500 eV (PAW, Γ point, dipole correction) then relaxed it for up to 12 steps, towards 0.12 eV/Å. Atoms tagged 0 stayed where the potentials put them, and those tagged 2 moved as one body. The undoped stacks' and crystalline oxides' values were calculated beforehand in the DFT code, with the same PAW files. A threshold shift is the vacuum step of a blank, which is the same stack with a layer of HfO₂, less this stack's.", "check_against_measurements": "This method missed its check: for six elements, differences between mean shifts were 0.32 V off, where 0.25 was allowed and predicting no change gives 0.44. That supports a large change's direction, and not its size. The other quantities are unchecked. No measured shift was compared for Rb.", "limits": "There is no silicon channel, gate metal or fixed charge, and the layer was put at the interface by hand. The potentials have no explicit long-range electrostatics. PET-MAD's energies favour large dipoles more than r²SCAN's do, so it probably exaggerates differences between layers. The slab's free faces can set its gap. The melt's height is fixed by an assumed volume for each oxide, which the added thickness mostly repeats.", "note": "This is one small glass. Its step scatters from glass to glass by 0.6 to 1.2 V, depending on the layer, so only the mean of many is a prediction. A state's shares are as the DFT code divides it among the atoms, and another division would give other shares.", "zero_of_the_shifts": "The blank only adds HfO₂ to HfO₂, which should shift nothing, yet its vacuum step lies 0.26 ± 0.05 V from that of the stack with no layer, for an unknown cause. So the zero of these shifts is unsure by about that much, and those from the blank were mostly more negative than the measured ones.", "threshold_shift_of_all_cells_V": {"mean": -1.719, "standard_error": 0.12, "cells": 122, "mean_from_the_stack_with_no_layer": -1.463}, "r2SCAN": {"vacuum_step_hafnia_less_silica_eV": 0.288, "slab_gap_eV": 3.286, "highest_filled_state_shares": {"O": 0.95, "Si": 0.0, "Hf": 0.05, "Mg": 0.0, "Rb": 0.0}, "lowest_empty_state_shares": {"O": 0.59, "Si": 0.14, "Hf": 0.04, "Mg": 0.0, "Rb": 0.23}, "threshold_shift_V": -1.881, "largest_force_left_eV_per_angstrom": 0.117, "dopants": {"Mg": {"effective_coordination_number": 4.36, "oxygen_bond_angstrom": 1.927, "share_of_its_oxygens_on_Si": 0.44, "share_of_its_oxygens_on_Hf": 0.78}, "Rb": {"effective_coordination_number": 5.91, "oxygen_bond_angstrom": 2.935, "share_of_its_oxygens_on_Si": 0.54, "share_of_its_oxygens_on_Hf": 0.68}}, "Si_O_Si_bridges": 43, "oxygens_on_one_Si": 11, "O_O_bonds": 0}, "structure_from_the_learned_potentials": {"cell_angstrom": [10.5, 10.5, 29.0], "elements": "O O O Si O Si O Si O O O Si Si O Si O Si O O Si O O O Si Si O O O Si Si O Si O Si O Si O Si O Si O O Si O Si O O O O Si O O O O O O O O O O Si O Si O Si O O O O O Si O O O O O Hf O Hf Hf Hf Hf O O O O Hf O O Hf O O Hf O O Hf O O Hf O O O Hf O O O O Hf O Hf Hf O O O Hf O Hf O Hf O Hf O O Hf O O O O O O O O O O Hf Hf O Hf O Hf O O Hf O Mg O O O O Rb O Mg Rb Rb Rb Rb Rb", "tags": "0001011001011100000101101101110001101010100110110100101011000011010100011111211122112121222222122211211121212212221112121112222121121121221221121111111111111", "positions_angstrom": [[5.747, 2.725, 7.605], [1.735, 3.892, 5.636], [0.318, 4.396, 7.783], [6.365, 2.944, 9.077], [6.294, 5.914, 7.465], [5.589, 3.479, 11.76], [1.381, 4.063, 10.449], [0.259, 4.372, 6.156], [9.318, 0.576, 5.375], [7.268, 6.869, 15.193], [5.131, 6.697, 5.369], [9.837, 8.752, 11.346], [0.502, 4.995, 9.323], [0.362, 5.06, 12.852], [8.843, 1.992, 6.035], [10.344, 5.91, 5.752], [7.461, 5.685, 8.567], [9.013, 8.357, 6.015], [1.593, 8.544, 7.739], [6.606, 8.41, 11.159], [6.5, 4.325, 5.414], [5.589, 8.684, 9.827], [10.204, 10.218, 12.045], [5.953, 2.95, 6.016], [1.501, 7.977, 9.23], [6.107, 7.348, 12.237], [3.918, 0.04, 8.602], [8.415, 5.935, 12.919], [9.913, 6.353, 13.237], [4.259, 8.935, 8.964], [9.634, 3.344, 5.545], [9.035, 6.769, 6.217], [1.346, 0.962, 8.407], [1.025, 3.79, 12.041], [6.327, 9.987, 11.746], [6.416, 5.857, 5.836], [0.295, 8.667, 10.036], [2.049, 9.017, 6.256], [6.818, 1.544, 9.82], [10.226, 0.905, 8.438], [7.049, 6.407, 9.921], [4.352, 7.884, 7.708], [3.193, 3.701, 6.364], [1.447, 6.362, 9.215], [8.773, 7.0, 15.971], [0.735, 9.336, 5.399], [2.945, 8.48, 9.885], [7.042, 4.077, 12.035], [9.304, 1.963, 7.604], [6.723, 0.995, 11.382], [8.743, 6.346, 7.789], [9.842, 10.011, 7.711], [9.027, 8.563, 16.424], [4.4, 3.028, 5.451], [8.273, 8.592, 10.979], [3.531, 5.275, 6.845], [5.242, 3.538, 10.138], [4.717, 4.459, 12.687], [7.236, 1.981, 5.7], [2.794, 10.474, 6.364], [9.833, 9.723, 6.111], [7.792, 6.409, 5.261], [9.683, 1.19, 11.55], [5.535, 1.878, 12.095], [3.943, 6.858, 6.472], [9.782, 1.131, 9.955], [7.516, 4.09, 8.884], [9.678, 5.253, 10.106], [2.828, 7.73, 5.658], [3.059, 2.506, 7.487], [2.815, 0.906, 7.716], [8.162, 1.344, 12.06], [2.266, 4.307, 16.001], [0.287, 2.763, 17.801], [9.056, 5.628, 16.794], [0.76, 5.128, 18.587], [0.461, 5.599, 23.308], [7.15, 7.355, 17.729], [2.236, 3.753, 18.038], [0.297, 1.595, 19.505], [2.212, 8.263, 22.204], [7.46, 5.6, 23.308], [4.033, 2.842, 17.788], [0.533, 7.801, 18.008], [7.462, 6.852, 21.725], [5.69, 8.239, 20.098], [9.21, 8.263, 22.207], [7.782, 3.166, 17.727], [7.459, 4.128, 21.921], [5.708, 3.012, 22.21], [0.46, 9.378, 21.921], [9.209, 4.452, 23.736], [7.462, 0.347, 23.314], [7.458, 1.601, 21.733], [6.801, 3.998, 14.955], [0.46, 0.346, 23.315], [5.715, 9.7, 23.736], [2.21, 4.45, 23.738], [5.786, 2.884, 16.619], [1.981, 2.662, 19.866], [7.463, 9.381, 21.917], [4.293, 7.482, 17.588], [7.286, 6.919, 19.654], [9.183, 2.898, 19.986], [5.705, 1.644, 23.687], [8.849, 0.421, 19.087], [2.209, 6.892, 23.676], [0.432, 6.767, 19.626], [5.71, 6.895, 23.678], [3.959, 5.599, 23.306], [9.378, 4.301, 18.297], [3.957, 4.126, 21.918], [9.208, 9.698, 23.739], [9.212, 1.642, 23.687], [3.503, 4.07, 14.497], [9.256, 8.206, 19.944], [5.696, 6.463, 16.671], [2.208, 1.64, 23.689], [9.753, 9.279, 18.241], [5.708, 4.454, 23.732], [6.495, 5.465, 13.723], [8.975, 5.7, 19.647], [5.662, 4.713, 17.408], [2.208, 3.009, 22.213], [0.46, 6.851, 21.723], [3.961, 6.852, 21.723], [2.213, 9.697, 23.734], [5.863, 2.734, 20.102], [9.213, 6.893, 23.68], [0.838, 10.456, 18.553], [2.235, 7.788, 20.094], [0.46, 1.599, 21.731], [5.752, 5.723, 19.799], [3.265, 5.191, 19.049], [9.208, 3.011, 22.212], [4.054, 6.974, 19.567], [3.957, 1.6, 21.731], [5.713, 8.263, 22.204], [4.707, 5.823, 14.878], [3.962, 0.347, 23.314], [3.965, 9.379, 21.92], [9.979, 6.787, 14.779], [7.396, 1.836, 19.216], [0.46, 4.126, 21.921], [4.891, 4.095, 19.21], [4.496, 2.547, 15.076], [0.045, 2.435, 12.13], [10.399, 7.624, 12.351], [6.283, 1.171, 17.607], [2.036, 7.216, 15.955], [2.294, 3.38, 12.937], [8.124, 5.338, 11.103], [6.664, 9.828, 15.473], [4.133, 6.002, 10.377], [9.557, 3.243, 15.003], [2.864, 0.742, 11.652], [3.912, 0.313, 19.255]]}, "structure_after_r2SCAN": {"cell_angstrom": [10.5, 10.5, 29.0], "elements": "O O O Si O Si O Si O O O Si Si O Si O Si O O Si O O O Si Si O O O Si Si O Si O Si O Si O Si O Si O O Si O Si O O O O Si O O O O O O O O O O Si O Si O Si O O O O O Si O O O O O Hf O Hf Hf Hf Hf O O O O Hf O O Hf O O Hf O O Hf O O Hf O O O Hf O O O O Hf O Hf Hf O O O Hf O Hf O Hf O Hf O O Hf O O O O O O O O O O Hf Hf O Hf O Hf O O Hf O Mg O O O O Rb O Mg Rb Rb Rb Rb Rb", "tags": "0001011001011100000101101101110001101010100110110100101011000011010100011111211122112121222222122211211121212212221112121112222121121121221221121111111111111", "positions_angstrom": [[5.747, 2.725, 7.605], [1.735, 3.892, 5.636], [0.318, 4.396, 7.783], [6.366, 2.947, 9.074], [6.294, 5.914, 7.465], [5.55, 3.517, 11.704], [1.36, 4.102, 10.453], [0.259, 4.372, 6.156], [9.318, 0.576, 5.375], [7.152, 7.014, 15.004], [5.131, 6.697, 5.369], [9.825, 8.775, 11.317], [0.498, 5.01, 9.319], [0.324, 5.099, 12.859], [8.843, 1.992, 6.035], [10.344, 5.91, 5.752], [7.461, 5.685, 8.567], [9.013, 8.357, 6.015], [1.593, 8.544, 7.739], [6.588, 8.461, 11.13], [6.5, 4.325, 5.414], [5.604, 8.709, 9.787], [10.186, 10.23, 12.037], [5.953, 2.95, 6.016], [1.495, 7.997, 9.236], [6.052, 7.389, 12.183], [3.918, 0.04, 8.602], [8.39, 5.958, 12.868], [9.868, 6.415, 13.236], [4.249, 8.951, 8.966], [9.634, 3.344, 5.545], [9.035, 6.769, 6.217], [1.346, 0.962, 8.407], [0.989, 3.827, 12.04], [6.296, 10.024, 11.727], [6.416, 5.857, 5.836], [0.272, 8.699, 9.997], [2.049, 9.017, 6.256], [6.819, 1.552, 9.807], [10.226, 0.905, 8.438], [7.045, 6.411, 9.908], [4.352, 7.884, 7.708], [3.193, 3.701, 6.364], [1.427, 6.383, 9.198], [8.579, 7.186, 15.94], [0.735, 9.336, 5.399], [2.948, 8.46, 9.878], [6.997, 4.12, 11.962], [9.304, 1.963, 7.604], [6.714, 1.027, 11.374], [8.743, 6.346, 7.789], [9.842, 10.011, 7.711], [8.916, 8.801, 16.248], [4.4, 3.028, 5.451], [8.253, 8.63, 10.961], [3.531, 5.275, 6.845], [5.213, 3.534, 10.083], [4.642, 4.524, 12.554], [7.236, 1.981, 5.7], [2.794, 10.474, 6.364], [9.833, 9.723, 6.111], [7.792, 6.409, 5.261], [9.68, 1.205, 11.54], [5.537, 1.925, 12.084], [3.943, 6.858, 6.472], [9.762, 1.135, 9.944], [7.516, 4.09, 8.884], [9.653, 5.268, 10.056], [2.828, 7.73, 5.658], [3.059, 2.506, 7.487], [2.815, 0.906, 7.716], [8.155, 1.365, 12.05], [2.223, 4.473, 15.833], [0.231, 2.944, 17.596], [8.967, 5.728, 16.589], [0.689, 5.313, 18.39], [0.416, 5.802, 23.072], [7.257, 7.373, 17.41], [2.156, 3.942, 17.862], [0.244, 1.778, 19.296], [2.167, 8.466, 21.968], [7.415, 5.802, 23.072], [3.946, 2.988, 17.623], [0.469, 7.984, 17.768], [7.416, 7.055, 21.489], [5.669, 8.459, 19.83], [9.165, 8.466, 21.97], [7.717, 3.292, 17.539], [7.413, 4.331, 21.684], [5.662, 3.215, 21.974], [0.414, 9.581, 21.685], [9.164, 4.654, 23.5], [7.416, 0.55, 23.078], [7.413, 1.804, 21.497], [6.626, 4.113, 14.809], [0.415, 0.549, 23.079], [5.67, 9.903, 23.5], [2.165, 4.652, 23.502], [5.696, 2.969, 16.508], [1.928, 2.864, 19.659], [7.418, 9.583, 21.681], [4.313, 7.712, 17.35], [7.256, 7.132, 19.432], [9.129, 3.084, 19.78], [5.66, 1.847, 23.451], [8.845, 0.604, 18.924], [2.163, 7.095, 23.44], [0.367, 6.966, 19.402], [5.665, 7.097, 23.442], [3.914, 5.802, 23.07], [9.308, 4.465, 18.103], [3.912, 4.329, 21.682], [9.163, 9.901, 23.503], [9.167, 1.845, 23.451], [3.498, 4.172, 14.402], [9.211, 8.406, 19.702], [5.616, 6.553, 16.476], [2.162, 1.842, 23.453], [9.742, 9.497, 18.016], [5.662, 4.656, 23.496], [6.421, 5.611, 13.573], [8.912, 5.889, 19.43], [5.568, 4.821, 17.221], [2.163, 3.212, 21.977], [0.415, 7.054, 21.487], [3.915, 7.055, 21.487], [2.168, 9.9, 23.498], [5.819, 2.954, 19.876], [9.167, 7.095, 23.444], [0.822, 10.68, 18.284], [2.184, 7.997, 19.847], [0.415, 1.802, 21.495], [5.712, 5.953, 19.52], [3.21, 5.429, 18.793], [9.163, 3.214, 21.976], [4.004, 7.202, 19.341], [3.912, 1.803, 21.495], [5.668, 8.466, 21.968], [4.614, 5.989, 14.706], [3.917, 0.549, 23.078], [3.92, 9.582, 21.684], [9.852, 6.988, 14.719], [7.361, 1.997, 19.084], [0.415, 4.329, 21.685], [4.805, 4.304, 19.033], [4.39, 2.553, 14.938], [0.01, 2.472, 12.118], [10.398, 7.617, 12.273], [6.224, 1.28, 17.497], [1.956, 7.294, 15.777], [2.26, 3.416, 12.926], [8.136, 5.34, 11.076], [6.436, 9.858, 15.616], [4.125, 5.99, 10.236], [9.326, 3.292, 14.894], [3.111, 0.676, 12.946], [3.818, 0.506, 19.056]]}, "run_times": ["melt and quench of 2 cells with the learned potential PET-MAD, 64 runs (157 atoms): 2,213 to 6,063 s each on 4 vCPUs (AMD EPYC, Intel Xeon).", "r²SCAN relaxation, 122 runs (157 atoms): 121 to 1,077 s each on 16 vCPUs (AMD EPYC, Intel Xeon).", "HSE06 single point, 4 runs (157 atoms): 434 to 821 s each on 16 vCPUs (AMD EPYC, Intel Xeon)."]}